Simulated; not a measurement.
{"formula": "BiAsN", "space_group": "C2/m", "property": "relaxed structure and formation energy", "method": {"name": "r²SCAN+rVV10", "program": "dft", "known_error": "On layered crystals in our tests, it missed measured formation enthalpies by 0.08 eV per atom and volumes by 1.9% on average. Its competing phases and elements may have used any of our builds. Put on one zero, their energies agreed within 0.13 meV per atom in nine of ten, but about one magnetic run in fifty ended in another state."}, "notes": ["DFT took every step of the relaxation. No distortion of lower symmetry was looked for, except any that an order of spins or orbitals brings, so the crystal may be unstable against one.", "The values with spin–orbit coupling rest on a further run, with no atom moved. All the others leave it out. In our tests on four compounds of Pb, formation energies lay 0.12 eV per atom below measured enthalpies on average without the coupling, and 0.03 below with it.", "The hull is built from a list of measured and predicted phases of these elements, in the same method. Most of those were relaxed by a learned potential and then loosely by DFT, which in a few left the potential's cell as it was.", "Without spin–orbit coupling, which lowers free atoms of Tl, Pb, Bi and Po, the cohesive energy is too high.", "The formation energy is relative to rhombohedral Bi, grey As and N₂ molecules.", "Our list of phases has no other structure of this formula, so none was compared.", "Its two gaps alone don't show whether spin–orbit coupling has inverted the bands.", "Without spin–orbit coupling, the gap in r²SCAN+rVV10 of a compound of Pb, Bi or Po can be far wider than the real one, as it is in PbTe and Bi₂Te₃."], "caution": "Some of these results are doubtful; see the notes after them.", "structure": {"cell": {"a": 5.995, "b": 6.018, "c": 9.43, "beta": 96.55}, "sites": [["Bi", "4i", 0.2275, 0, 0.3691], ["As", "4i", 0.2785, 0, 0.6608], ["N", "4i", 0.0903, 0, 0.0177]], "relaxed_in": "r²SCAN+rVV10", "before_relaxation": {"source": "a calculated one from the Alexandria database", "space_group": "C2/m", "cell": {"a": 6.072, "b": 6.071, "c": 10.822, "beta": 97.57}, "sites": [["Bi", "4i", 0.2241, 0, 0.387], ["As", "4i", 0.2836, 0, 0.6447], ["N", "4i", 0.0665, 0, 0.0407]]}}, "values": {"formation_energy_eV_per_atom": 0.091, "energy_above_hull_meV_per_atom": 137, "cohesive_energy_eV_per_atom": 3.38, "band_gap_eV": 0.21, "gap_is_direct": false, "least_direct_gap_eV": 0.28, "density_g_per_cm3": 5.86, "volume_Å3_per_atom": 28.16, "magnetic_order": "none", "formation_energy_with_spin_orbit_eV_per_atom": 0.133, "band_gap_with_spin_orbit_eV": 0.14, "least_direct_gap_with_spin_orbit_eV": 0.33, "dimensions_of_bonding": 2, "is_polar": false, "nearest_neighbours_Å": {"N–N": 1.1, "Bi–As": 2.73}, "neighbours": {"Bi": "5 As (1 at 2.73, 2 at 3.01 and 2 at 3.02 Å) [BiAs₅ square pyramid]", "As": "5 Bi (1 at 2.73, 2 at 3.01 and 2 at 3.02 Å)", "N": "1 N at 1.10 Å"}, "shortest_distances_of_other_pairs_Å": {"Bi–N": 3.32, "Bi–Bi": 3.86}, "lowest_mixture_of_other_formulas": [{"formula": "BiAs", "space_group": "R3m", "share_of_atoms": 0.667, "formation_energy_eV_per_atom": -0.046, "structure_is_by_analogy": true}, {"formula": "N2", "space_group": "P4_2/mnm", "share_of_atoms": 0.333, "formation_energy_eV_per_atom": -0.047, "structure_is_from": "the Materials Project"}], "energy_above_that_mixture_meV_per_atom": 137, "lower_form_from_a_second_start": {"space_group": "C2/m", "cell": {"a": 5.952, "b": 5.956, "c": 9.447, "beta": 76.63}, "sites": [["Bi", "4i", 0.3165, 0, 0.331], ["As", "4i", 0.2023, 0, 0.6248], ["N", "4i", 0.0946, 0, -0.0155]]}}, "notes_on_the_results": {"notes": ["With a gap as narrow as this crystal's, r²SCAN+rVV10 can put the wrong valley lowest, as it does in Ge.", "In a separate calculation of its elastic constants at 0 K, a strain lowered the structure's energy, so it came out mechanically unstable. These values are for it undistorted.", "Through its 5 As, Bi shares edges with 8 Bi, and corners with 4 Bi (Bi–As–Bi 169°). That count leaves out N.", "The strongest bonds, judged by their lengths, form layers and separate N₂ groups, and the shortest contact between those is Bi–N at 3.32 Å.", "Started from a learned potential's guess instead, DFT relaxes the crystal into another form, with space group C2/m and 27.15 Å³ per atom, which is 12 meV per atom lower, and which the energy above the hull doesn't count.", "Neighbours in that form: Bi has 5 As at 2.70 to 3.02 Å. As has 5 Bi at 2.70 to 3.02 Å. N has 1 N at 1.10 Å.", "In that form the strongest bonds, judged by their lengths, form layers and separate N₂ groups, and the shortest contact between those is As–N at 3.31 Å.", "The other values and the later notes are of the crystal, and not of that form.", "No moments survive from a start with parallel spins.", "The band gap is indirect, from a point near k = (0.4, 0.39, 0.2) to a point near k = (0.51, 0.44, 0.22). At their nearest, the two edges' k-points lie 0.13 Å⁻¹ apart. The least direct gap lies at a point near k = (0.4, 0.4, 0.23). Here k is in the reciprocal axes of the conventional cell."]}, "run_times": {"relaxation_and_ground_state": ["The learned potential PET-MAD, first guess at the structure, which DFT may not use (6 atoms): 14 s on 4 vCPUs (Intel Xeon).", "r²SCAN+rVV10 single point, 3 runs (6 atoms): from 7 s (72 k-points) to 8 s (48 k-points, spin-polarised) on 4 vCPUs (AMD EPYC), summing to 23 s.", "r²SCAN+rVV10 relaxation, 5 runs (6 atoms): from 10 s (120 k-points, 8 steps) to 20 s (96 k-points, 17 steps) on 16 vCPUs (AMD EPYC), summing to 74 s.", "r²SCAN+rVV10 relaxation, 2 runs (6 atoms): 11 s (64 k-points, 6 steps) and 16 s (48 k-points, 8 steps) on 4 vCPUs (AMD EPYC).", "r²SCAN+rVV10 single point with band energies (6 atoms, 135 k-points, bands at 222 k-points): 11 s on 16 vCPUs (AMD EPYC).", "r²SCAN+rVV10 single point with band energies, 5 runs (6 atoms, 135 k-points): from 8 s (bands at 34 k-points) to 18 s (bands at 103 k-points) on 4 vCPUs (AMD EPYC), summing to 63 s.", "r²SCAN+rVV10+SOC single point with band energies, 2 runs (6 atoms, 72 k-points): 10 s (bands at 15 k-points) and 56 s (with a search for the band edges over many further k-points) on 16 vCPUs (AMD EPYC).", "Together these used 49 vCPU-minutes."]}}